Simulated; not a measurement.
{"formula": "TaV2", "space_group": "Fd-3m", "property": "the elastic constants, and the bulk, shear and Young's moduli, in a hybrid", "method": {"name": "small strains in a hybrid, starting from the crystal as relaxed in r²SCANh", "program": "dft", "run_in": "r²SCANh", "in_general": "The crystal is strained slightly along each independent direction, in the hybrid that relaxed it and its own magnetic order. Each cell's atoms are relaxed on a coarse k-mesh, and r²SCAN's change of stress on a fine one corrects for that, except in a magnetic or correlated insulator, or where a strain nearly closes r²SCAN's gap. The moduli are Hill's means at 0 K. The DFT code relaxes the crystal and each strained cell's atoms, and gives the stresses. Our own scripts combine them and fit the constants.", "caveats": ["Those differ slightly, which adds to the error of any difference between the runs, and can by itself fail a check."]}, "caution": "Some of these results are doubtful; see the notes after them.", "structure": {"origin_choice": 2, "cell": {"a": 7.085}, "sites": [["Ta", "8a", 0.125, 0.125, 0.125], ["V", "16d", 0.5, 0.5, 0.5]], "relaxed_in": "r²SCANh", "starting_structure": "a measured one from the Crystallography Open Database"}, "values": {"bulk_modulus_in_GPa": null, "shear_modulus_in_GPa": null, "Young's_modulus_in_GPa": null}, "notes_on_the_results": {"notes": ["There are no reliable elastic constants in r²SCANh. A strained cell lies 4.0 meV per atom lower than it would if its stress were linear in the strain, so the stresses give no reliable elastic constants. That can happen where a strain lets an open shell's orbitals or spins settle into another state, or where the crystal is near an instability.", "A linear fit to the stresses all the same gives, in GPa, C₁₁ = 247, C₁₂ = 160, C₄₄ = 12.9 (atoms relaxed under strains of about 2%). Hill's mean of those gives a bulk modulus of 189 GPa and a shear modulus of 21.5 GPa. These numbers may be far off, and don't count as results."]}, "run_times": {"this_calculation": ["r²SCAN relaxation in a fixed cell for the elastic constants, 3 runs (6 atoms, 14×14×14 k-mesh, spin-polarised): from 12 s (1 step) to 2.5 min (3 steps) on 16 vCPUs, summing to 4.6 min.", "r²SCANh relaxation in a fixed cell for the elastic constants, 5 runs (6 atoms, 5×5×5 k-mesh, spin-polarised): from 70 s (1 step) to 5.8 min (3 steps) on 16 vCPUs, summing to 17 min.", "r²SCAN single point for the elastic constants, 7 runs (6 atoms): from 5 s (5×5×5 k-mesh) to 11 s (6×6×6 k-mesh, spin-polarised) on 4 vCPUs (Intel Xeon), summing to 53 s.", "r²SCAN single point for the elastic constants (6 atoms, 14×14×14 k-mesh): 11 s on 4 vCPUs (Intel Xeon).", "r²SCAN single point for the elastic constants, 3 runs (6 atoms, 14×14×14 k-mesh): from 12 s to 65 s (spin-polarised) on 16 vCPUs (AMD EPYC), summing to 2.0 min.", "r²SCANh single point for the elastic constants, 2 runs (6 atoms, 6×6×6 k-mesh): 28 s and 11 min (spin-polarised) on 16 vCPUs.", "Together these used 9.3 vCPU-hours."]}}